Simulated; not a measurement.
{"formula": "VF4", "space_group": "C2/m", "property": "magnetic ordering temperature, exchange couplings and magnons", "method": {"name": "r²SCAN+U+rVV10 (U = 1 eV on V) fit to collinear orders' energies, with a classical Monte Carlo", "program": "The DFT code and UppASD 6.0.2", "known_error": "On oxides and fluorides with a U it was mostly too low, and came within a quarter of the measured ordering temperature for 7 of 9 in our first test but only 1 of 11 in a second, where it gave 0.1 to 2 times the measured one, and it was far too high for a ferromagnetic iodide."}, "notes": ["These values belong to the calculated collinear order, which may well not be the real one, and another order would have others.", "The couplings are from the energies of collinear orders, with the relaxed crystal held. 16 runs were made, in cells of up to 40 atoms. The k-meshes have 24 to 36 points.", "The model leaves out anisotropy, which can hold a collinear order against a small gain.", "The Curie–Weiss temperature is much rougher than an ordering temperature, and can have the wrong sign where couplings compete.", "A coupling's neighbours are the number of such pairs that an atom of its first site has, on average.", "With the same couplings, quantum spins S would have mean-field and Curie–Weiss temperatures (S + 1)/S times as large as these classical ones.", "With a U the couplings and magnons may still be too strong. Classical spins order too low, which can hide that in the temperature.", "The remaining notes are on the crystal's structure and ground state.", "In our tests on five chlorides and bromides, the gap in r²SCAN with a U was up to 1.5 eV too narrow. We have tested no fluoride, whose gap may be several eV too narrow.", "r²SCAN+U+rVV10 can choose the wrong magnetic order, or give one to a crystal that really has none.", "A U can give moments to a compound with one d electron that really has none, as it does the metal SrVO₃, and VO₂, whose ions really pair."], "caution": "Some of these results are doubtful; see the notes after them.", "values": {"curie_temperature_K": null, "mean_field_temperature_K": 38, "curie_weiss_temperature_K": 38, "model_keeps_the_order": false, "magnon_bandwidth_meV": null, "mean_spins_with_what_they_induce_μB": {"V": 1.0}, "chief_couplings": [{"pair": "V–V", "distance_Å": 3.02, "neighbours": 2, "J_meV": 5.11}, {"pair": "V–V", "distance_Å": 4.62, "neighbours": 2, "J_meV": 0.01}, {"pair": "V–V", "distance_Å": 5.13, "neighbours": 4, "J_meV": -0.01}, {"pair": "V–V", "distance_Å": 5.24, "neighbours": 4, "J_meV": 0.0}, {"pair": "V–V", "distance_Å": 5.52, "neighbours": 4, "J_meV": 0.0}, {"pair": "V–V", "distance_Å": 6.04, "neighbours": 2, "J_meV": -0.21}, {"pair": "V–V", "distance_Å": 6.67, "neighbours": 4, "J_meV": 0.0}]}, "structure": {"cell": {"a": 9.806, "b": 3.018, "c": 4.617, "beta": 116.52}, "sites": [["V", "2a", 0, 0, 0], ["F", "4i", 0.1174, 0, 0.4125], ["F", "4i", 0.3882, 0, 0.051]], "relaxed_in": "r²SCAN+U+rVV10 (U = 1 eV on V)", "starting_structure": "a calculated one from the Materials Project"}, "ground_state": {"method": "r²SCAN+U+rVV10", "program": "dft", "energy_above_hull_meV_per_atom": 52, "magnetic_order": "ferromagnetic", "kind_of_order_is_decided_in_this_method": false}, "notes_on_the_results": {"notes": ["They are fitted to E = −Σ J e·e over pairs of unit vectors, so a positive J favours parallel spins. There are 7 couplings, out to 6.7 Å, which take in those of longer bonds. The fit misses the energies by 0.00 meV per spin, where those energies span 10 meV per spin.", "All of one atom's couplings add up to: V +9.79 meV.", "Cooled in UppASD, the model ends in another collinear order, 0.04 meV per spin below this order. That gain is 0.9% of the cooled state's energy. In that state the V–V pairs at 5.13 Å that are parallel in this order have a mean cosine of −1.00, and the V–V pairs at 5.24 Å that are parallel in this order have a mean cosine of −1.00.", "In a classical Monte Carlo (UppASD) the cooled state orders at 4.4 K, against 38 K in mean field. Since that state isn't the collinear order that was calculated, only the mean-field figure, which is nearly the same for both, is given as a value. Its couplings of over a twentieth of the strongest join the spins only into chains. The Monte Carlo's figure then rests on what little holds the order together, and on the shape of the sample that was simulated, so it isn't given as a value. Whether and where the real crystal orders would also depend on quantum fluctuations and on the anisotropy, which is left out.", "The remaining notes are on the crystal's structure and ground state.", "The crystal's relaxation began in space group P2_1/c with 20 atoms in the primitive cell, and ended within 0.03 Å of the higher symmetry of space group C2/m.", "The crystal lies 52 meV per atom above another structure of this formula, a measured one (COD 1539645) in space group P2_1/c.", "The magnetic order is undecided, since the lowest states are too close to rank with confidence."]}, "run_times": {"this_property": ["r²SCAN+U+rVV10 single point, 16 runs (spin-polarised): from 9 s (20 atoms, 36 k-points) to 40 s (40 atoms, 3×3×3 k-mesh) on 16 vCPUs (Intel Xeon), summing to 5.4 min.", "UppASD, classical Heisenberg Monte Carlo temperature scan with the model's ground state (4 spins and 44 couplings per cell, supercells of some thousands of spins): 29 s on 16 vCPUs (AMD EPYC).", "Together these used 94 vCPU-minutes."]}}